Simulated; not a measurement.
{"formula": "BaAu3Ge", "space_group": "P4/nmm", "property": "relaxed structure and formation energy", "method": {"name": "r²SCAN", "program": "dft", "known_error": "On alloys and other crystals with few anions or none in our tests, it missed measured formation enthalpies by 0.05 eV per atom and volumes by 1.5% on average. Its competing phases and elements may have used one too. Put on one zero, their energies agreed within 0.13 meV per atom in nine of ten, but about one magnetic run in fifty ended in another state."}, "notes": ["A learned potential took the relaxation's first steps, and DFT finished it. No distortion of lower symmetry was looked for, except any that an order of spins or orbitals brings, so the crystal may be unstable against one.", "The values with spin–orbit coupling rest on a further run, with no atom moved. All the others leave it out.", "The hull is built from a list of measured and predicted phases of these elements, in the same method. Most of those were relaxed by a learned potential and then loosely by DFT, which in a few left the potential's cell as it was.", "In our tests the cohesive energies of 22 transition metals missed by 0.4 eV per atom on average, and a compound carries its elements' errors in proportion.", "The states at the Fermi level are averaged over about 0.1 eV.", "A label such as Au1 counts that element's sites, in the structure's order.", "The formation energy is relative to bcc Ba, fcc Au and diamond Ge."], "structure": {"origin_choice": 2, "cell": {"a": 6.538, "c": 5.498}, "sites": [["Ba", "2a", 0.75, 0.25, 0], ["Au", "2c", 0.25, 0.25, 0.1764], ["Au", "4e", 0, 0, 0.5], ["Ge", "2c", 0.25, 0.25, 0.7145]], "relaxed_in": "r²SCAN", "before_relaxation": {"source": "a calculated one from the Materials Cloud three-dimensional crystals database, as copied in the data set Massive Atomic Diversity", "space_group": "P4/nmm", "origin_choice": 2, "cell": {"a": 6.403, "c": 5.492}, "sites": [["Ba", "2a", 0.75, 0.25, 0], ["Au", "2c", 0.25, 0.25, 0.1819], ["Au", "4e", 0, 0, 0.5], ["Ge", "2c", 0.25, 0.25, 0.723]]}}, "values": {"formation_energy_eV_per_atom": -0.582, "energy_above_hull_meV_per_atom": 0, "cohesive_energy_eV_per_atom": 3.82, "band_gap_eV": 0.0, "states_at_fermi_level_per_eV_per_atom": 0.49, "unenhanced_sommerfeld_coefficient_mJ_per_K2_per_mol_of_atoms": 1.16, "density_g_per_cm3": 11.32, "volume_Å3_per_atom": 23.5, "magnetic_order": "none", "formation_energy_with_spin_orbit_eV_per_atom": -0.578, "band_gap_with_spin_orbit_eV": 0.0, "states_at_fermi_level_with_spin_orbit_per_eV_per_atom": 0.48, "dimensions_of_bonding": 3, "is_polar": false, "nearest_neighbours_Å": {"Au–Ge": 2.54, "Ba–Au": 3.41}, "neighbours": {"Ba": "12 Au (4 at 3.41 and 8 at 3.59 Å) and 4 Ge at 3.63 Å", "Au1": "2 Ge at 2.54 and 2.96 Å, 4 Au at 2.92 Å and 4 Ba at 3.41 Å", "Au2": "2 Ge at 2.59 Å (180° apart), 6 Au (2 at 2.92 and 4 at 3.27 Å) and 4 Ba at 3.59 Å", "Ge": "6 Au (1 at 2.54, 4 at 2.59 and 1 at 2.96 Å) and 4 Ba at 3.63 Å"}, "lowest_mixture_of_other_formulas": [{"formula": "BaAu5", "space_group": "P6/mmm", "share_of_atoms": 0.4, "formation_energy_eV_per_atom": -0.486, "structure_is_from": "the Materials Project"}, {"formula": "BaAu2Ge2", "space_group": "P4/nmm", "share_of_atoms": 0.333, "formation_energy_eV_per_atom": -0.526, "structure_is_by_analogy": true}, {"formula": "BaAu2Ge", "space_group": "I-4m2", "share_of_atoms": 0.267, "formation_energy_eV_per_atom": -0.64, "structure_is_by_analogy": true}], "energy_above_that_mixture_meV_per_atom": -42}, "notes_on_the_results": {"notes": ["Another structure of this formula, one from the Materials Project in space group I4mm, lies 23 meV per atom above the crystal.", "The relaxed crystal is itself among the listed phases, one built by analogy with a form of SrAu₃Ge.", "No lower state came from starting with parallel spins."]}, "run_times": {"relaxation_and_ground_state": ["r²SCAN single point, 5 runs (10 atoms): from 11 s (36 k-points, spin-polarised) to 25 s (384 k-points) on 4 vCPUs (AMD EPYC), summing to 94 s.", "r²SCAN relaxation, 2 runs (10 atoms, 4 steps): 9 s (160 k-points) and 16 s (384 k-points) on 16 vCPUs (AMD EPYC).", "r²SCAN single point with band energies (10 atoms, 180 k-points, bands at 100 k-points): 12 s on 16 vCPUs (AMD EPYC).", "r²SCAN single point with density of states (10 atoms, 108 k-points, 864-point k-mesh for the density of states): 21 s on 4 vCPUs (AMD EPYC).", "r²SCAN+SOC single point with density of states (10 atoms, 108 k-points, 864-point k-mesh for the density of states): 40 s on 16 vCPUs (AMD EPYC).", "Together these used 28 vCPU-minutes."]}}